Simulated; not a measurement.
{"formula": "K2ZrO3", "space_group": "Pnma", "property": "infrared spectrum", "method": {"name": "r²SCAN, from the harmonic vibrations at Γ and the Born charges", "program": "dft", "known_error": "In our tests of r²SCAN on 200 measured infrared and Raman lines of 41 crystals, half of the frequencies were within 1.6% and nine in ten within 7%, soft ones worst, but no intensity was compared with a measurement."}, "notes": ["By symmetry, the optical modes are 10Ag + 8B1g + 10B2g + 8B3g, seen in Raman spectra alone; 9B1u + 7B2u + 9B3u, seen in infrared spectra alone; and 8Au, seen in neither.", "Only a few kinds of bond are examined in naming a mode's motion, so it may also stretch others.", "The lines are at their harmonic, transverse frequencies. Stability away from Γ wasn't calculated. Intensities are areas, averaged over directions and for a mole of the formula as it's written. A relative one has the largest as 100, and is null where symmetry forbids the line. Brackets give the direction of the field that is absorbed. Only the main shares of the kinetic energy are given.", "The remaining notes are on the crystal's structure and ground state.", "The gap in r²SCAN is typically 20 to 30% too narrow, by our tests."], "values": {"infrared_active_lines": 25, "strongest_line_cm-1": 363, "its_intensity_km_per_mol": 1403, "total_intensity_km_per_mol": 3321, "highest_polar_longitudinal_frequency_cm-1": 759, "lines": [{"frequency_cm-1": 60, "symmetry": "Ag", "relative_intensity": null, "raman_active": true, "kinetic_energy": "Zr 64%, O 30%"}, {"frequency_cm-1": 64, "symmetry": "B2g", "relative_intensity": null, "raman_active": true, "kinetic_energy": "Zr 55%, O 25%, K 19%"}, {"frequency_cm-1": 66, "symmetry": "Au", "relative_intensity": null, "raman_active": false, "kinetic_energy": "K 62%, O 35%"}, {"frequency_cm-1": 71, "symmetry": "B2u (∥ b)", "relative_intensity": 0, "raman_active": false, "kinetic_energy": "K 95%"}, {"frequency_cm-1": 81, "symmetry": "B3g", "relative_intensity": null, "raman_active": true, "kinetic_energy": "O 44%, K 39%, Zr 17%"}, {"frequency_cm-1": 91, "symmetry": "B1g", "relative_intensity": null, "raman_active": true, "kinetic_energy": "K 88%"}, {"frequency_cm-1": 95, "symmetry": "B1g", "relative_intensity": null, "raman_active": true, "kinetic_energy": "K 61%, Zr 23%, O 16%"}, {"frequency_cm-1": 97, "symmetry": "Ag", "relative_intensity": null, "raman_active": true, "kinetic_energy": "K 95%"}, {"frequency_cm-1": 99, "symmetry": "B3u (∥ a)", "relative_intensity": 4, "raman_active": false, "kinetic_energy": "K 63%, Zr 25%"}, {"frequency_cm-1": 106, "symmetry": "Au", "relative_intensity": null, "raman_active": false, "kinetic_energy": "K 96%"}, {"frequency_cm-1": 107, "symmetry": "Ag", "relative_intensity": null, "raman_active": true, "kinetic_energy": "O 55%, K 41%"}, {"frequency_cm-1": 110, "symmetry": "B3u (∥ a)", "relative_intensity": 0, "raman_active": false, "kinetic_energy": "O 69%, K 26%"}, {"frequency_cm-1": 112, "symmetry": "B1g", "relative_intensity": null, "raman_active": true, "kinetic_energy": "K 63%, O 31%"}, {"frequency_cm-1": 116, "symmetry": "B2u (∥ b)", "relative_intensity": 0, "raman_active": false, "kinetic_energy": "O 80%, K 19%"}, {"frequency_cm-1": 118, "symmetry": "B3g", "relative_intensity": null, "raman_active": true, "kinetic_energy": "K 88%"}, {"frequency_cm-1": 122, "symmetry": "B1u (∥ c)", "relative_intensity": 1, "raman_active": false, "kinetic_energy": "K 94%"}, {"frequency_cm-1": 125, "symmetry": "Au", "relative_intensity": null, "raman_active": false, "kinetic_energy": "K 67%, Zr 27%"}, {"frequency_cm-1": 130, "symmetry": "B1g", "relative_intensity": null, "raman_active": true, "kinetic_energy": "O 52%, Zr 39%"}, {"frequency_cm-1": 130, "symmetry": "B1u (∥ c)", "relative_intensity": 5, "raman_active": false, "kinetic_energy": "K 74%"}, {"frequency_cm-1": 135, "symmetry": "B2g", "relative_intensity": null, "raman_active": true, "kinetic_energy": "K 89%"}, {"frequency_cm-1": 141, "symmetry": "Au", "relative_intensity": null, "raman_active": false, "kinetic_energy": "K 59%, O 27%"}, {"frequency_cm-1": 142, "symmetry": "B2u (∥ b)", "relative_intensity": 0, "raman_active": false, "kinetic_energy": "K 81%"}, {"frequency_cm-1": 143, "symmetry": "B3g", "relative_intensity": null, "raman_active": true, "kinetic_energy": "K 92%"}, {"frequency_cm-1": 144, "symmetry": "Ag", "relative_intensity": null, "raman_active": true, "kinetic_energy": "K 55%, O 44%"}, {"frequency_cm-1": 147, "symmetry": "B1g", "relative_intensity": null, "raman_active": true, "kinetic_energy": "K 66%, O 32%"}, {"frequency_cm-1": 150, "symmetry": "B3u (∥ a)", "relative_intensity": 0, "raman_active": false, "kinetic_energy": "K 61%, O 31%"}, {"frequency_cm-1": 152, "symmetry": "B2g", "relative_intensity": null, "raman_active": true, "kinetic_energy": "K 87%"}, {"frequency_cm-1": 157, "symmetry": "B2g", "relative_intensity": null, "raman_active": true, "kinetic_energy": "K 97%"}, {"frequency_cm-1": 161, "symmetry": "B1u (∥ c)", "relative_intensity": 3, "raman_active": false, "kinetic_energy": "K 91%"}, {"frequency_cm-1": 165, "symmetry": "B3g", "relative_intensity": null, "raman_active": true, "kinetic_energy": "K 64%, O 19%, Zr 17%"}, {"frequency_cm-1": 171, "symmetry": "B2u (∥ b)", "relative_intensity": 10, "raman_active": false, "kinetic_energy": "K 67%, Zr 17%, O 16%"}, {"frequency_cm-1": 172, "symmetry": "Ag", "relative_intensity": null, "raman_active": true, "kinetic_energy": "K 96%"}, {"frequency_cm-1": 182, "symmetry": "B3g", "relative_intensity": null, "raman_active": true, "kinetic_energy": "Zr 47%, O 37%, K 17%"}, {"frequency_cm-1": 185, "symmetry": "Au", "relative_intensity": null, "raman_active": false, "kinetic_energy": "O 51%, Zr 38%"}, {"frequency_cm-1": 189, "symmetry": "B3u (∥ a)", "relative_intensity": 0, "raman_active": false, "kinetic_energy": "K 98%"}, {"frequency_cm-1": 203, "symmetry": "Ag", "relative_intensity": null, "raman_active": true, "kinetic_energy": "Zr 76%, O 18%"}, {"frequency_cm-1": 211, "symmetry": "B3u (∥ a)", "relative_intensity": 0, "raman_active": false, "kinetic_energy": "Zr 70%, O 16%"}, {"frequency_cm-1": 225, "symmetry": "B2g", "relative_intensity": null, "raman_active": true, "kinetic_energy": "O 80%, Zr 18%"}, {"frequency_cm-1": 227, "symmetry": "B1u (∥ c)", "relative_intensity": 0, "raman_active": false, "kinetic_energy": "O 80%, Zr 17%"}, {"frequency_cm-1": 253, "symmetry": "B2u (∥ b)", "relative_intensity": 3, "raman_active": false, "kinetic_energy": "O 92%"}, {"frequency_cm-1": 254, "symmetry": "B1g", "relative_intensity": null, "raman_active": true, "kinetic_energy": "O 88%"}, {"frequency_cm-1": 279, "symmetry": "Au", "relative_intensity": null, "raman_active": false, "kinetic_energy": "O 82%"}, {"frequency_cm-1": 285, "symmetry": "B3u (∥ a)", "relative_intensity": 6, "raman_active": false, "kinetic_energy": "O 86%"}, {"frequency_cm-1": 289, "symmetry": "Ag", "relative_intensity": null, "raman_active": true, "kinetic_energy": "O 87%"}, {"frequency_cm-1": 293, "symmetry": "B3g", "relative_intensity": null, "raman_active": true, "kinetic_energy": "O 90%"}, {"frequency_cm-1": 336, "symmetry": "B1u (∥ c)", "relative_intensity": 2, "raman_active": false, "kinetic_energy": "Zr 50%, O 49%"}, {"frequency_cm-1": 342, "symmetry": "B2g", "relative_intensity": null, "raman_active": true, "kinetic_energy": "Zr 61%, O 36%"}, {"frequency_cm-1": 346, "symmetry": "B1u (∥ c)", "relative_intensity": 0, "raman_active": false, "kinetic_energy": "O 59%, Zr 40%"}, {"frequency_cm-1": 354, "symmetry": "B2g", "relative_intensity": null, "raman_active": true, "kinetic_energy": "O 75%, Zr 21%"}, {"frequency_cm-1": 363, "symmetry": "Ag", "relative_intensity": null, "raman_active": true, "kinetic_energy": "O 80%, Zr 20%", "motion": "stretches Zr–O"}, {"frequency_cm-1": 363, "symmetry": "B3u (∥ a)", "relative_intensity": 100, "raman_active": false, "kinetic_energy": "O 80%, Zr 20%", "motion": "stretches Zr–O"}, {"frequency_cm-1": 408, "symmetry": "Au", "relative_intensity": null, "raman_active": false, "kinetic_energy": "O 100%", "motion": "stretches Zr–O"}, {"frequency_cm-1": 418, "symmetry": "B3g", "relative_intensity": null, "raman_active": true, "kinetic_energy": "O 100%", "motion": "stretches Zr–O"}, {"frequency_cm-1": 427, "symmetry": "B2u (∥ b)", "relative_intensity": 0, "raman_active": false, "kinetic_energy": "O 99%", "motion": "stretches Zr–O"}, {"frequency_cm-1": 428, "symmetry": "B1g", "relative_intensity": null, "raman_active": true, "kinetic_energy": "O 100%", "motion": "stretches Zr–O"}, {"frequency_cm-1": 469, "symmetry": "B3g", "relative_intensity": null, "raman_active": true, "kinetic_energy": "O 96%", "motion": "stretches Zr–O"}, {"frequency_cm-1": 474, "symmetry": "Au", "relative_intensity": null, "raman_active": false, "kinetic_energy": "O 97%", "motion": "stretches Zr–O"}, {"frequency_cm-1": 489, "symmetry": "B2u (∥ b)", "relative_intensity": 40, "raman_active": false, "kinetic_energy": "O 71%, Zr 28%", "motion": "stretches Zr–O"}, {"frequency_cm-1": 513, "symmetry": "B1u (∥ c)", "relative_intensity": 0, "raman_active": false, "kinetic_energy": "O 90%", "motion": "stretches Zr–O"}, {"frequency_cm-1": 519, "symmetry": "B2g", "relative_intensity": null, "raman_active": true, "kinetic_energy": "O 89%", "motion": "stretches Zr–O"}, {"frequency_cm-1": 563, "symmetry": "B1g", "relative_intensity": null, "raman_active": true, "kinetic_energy": "O 74%, Zr 26%", "motion": "stretches Zr–O"}, {"frequency_cm-1": 565, "symmetry": "Ag", "relative_intensity": null, "raman_active": true, "kinetic_energy": "O 94%", "motion": "stretches Zr–O"}, {"frequency_cm-1": 590, "symmetry": "B3u (∥ a)", "relative_intensity": 0, "raman_active": false, "kinetic_energy": "O 95%", "motion": "stretches Zr–O"}, {"frequency_cm-1": 605, "symmetry": "B2g", "relative_intensity": null, "raman_active": true, "kinetic_energy": "O 83%, Zr 17%", "motion": "stretches Zr–O"}, {"frequency_cm-1": 609, "symmetry": "B1u (∥ c)", "relative_intensity": 38, "raman_active": false, "kinetic_energy": "O 85%, Zr 15%", "motion": "stretches Zr–O"}, {"frequency_cm-1": 699, "symmetry": "B1u (∥ c)", "relative_intensity": 21, "raman_active": false, "kinetic_energy": "O 94%", "motion": "stretches Zr–O"}, {"frequency_cm-1": 701, "symmetry": "B2g", "relative_intensity": null, "raman_active": true, "kinetic_energy": "O 94%", "motion": "stretches Zr–O"}, {"frequency_cm-1": 730, "symmetry": "Ag", "relative_intensity": null, "raman_active": true, "kinetic_energy": "O 88%", "motion": "stretches Zr–O"}, {"frequency_cm-1": 738, "symmetry": "B3u (∥ a)", "relative_intensity": 1, "raman_active": false, "kinetic_energy": "O 87%", "motion": "stretches Zr–O"}]}, "structure": {"cell": {"a": 5.882, "b": 10.449, "c": 6.955}, "sites": [["K", "8d", 0.2337, 0.0857, 0.1135], ["Zr", "4c", 0.2774, 0.25, 0.6585], ["O", "4c", 0.3419, 0.25, 0.3899], ["O", "8d", 0.0149, 0.1214, 0.7293]], "relaxed_in": "r²SCAN", "starting_structure": "a measured one from the Crystallography Open Database"}, "ground_state": {"method": "r²SCAN", "program": "dft", "energy_above_hull_meV_per_atom": 0, "magnetic_order": "none"}, "notes_on_the_results": {"notes": ["The Born charges, as means over directions and each element's atoms, are 1.19 for K, 3.67 for Zr and −2.02 for O. A line's dipole needn't follow from the mean Born charges, since their principal values run from 2.81 to 5.07 for Zr and from −3.17 to −1.04 for O."]}, "run_times": {"this_property": ["r²SCAN DFPT Γ-point phonons, permittivity and Born charges with their ground state (24 atoms, 24 k-points, further k-points of its own for the field's response): 2.8 min on 4 vCPUs (Intel Xeon 6975P-C)."]}}